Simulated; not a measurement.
{"material": "perovskite SrTiO₃ with 1 Mg for Ti and 2 Nb for Ti in 4 formula units, in the lowest arrangement found, stress-free", "wanted": "its permittivity, soft modes and gap, as a capacitor's dielectric", "series": ["perovskite SrTiO₃ with n times 1 Mg for Ti and 2 Nb for Ti, in the lowest arrangement found, stress-free: the share changes", "perovskite SrTiO₃ with 1 Mg for Ti in 4 formula units, made neutral, in the lowest arrangement found, stress-free: what makes it neutral changes", "perovskite SrTiO₃ with 1 M for Ti and 2 Nb for Ti in 4 formula units, in the lowest arrangement found, stress-free: M changes", "perovskite SrTiO₃ with 1 Mg for Ti and 2 M for Ti in 4 formula units, in the lowest arrangement found, stress-free: M changes"], "method": "Plane-wave PAW DFT in VASP 6.6.1 (a patched build, r10), at 0 K and without spin, in a neutral periodic cell, Sr₄TiMgNb₂O₁₂. It has a cutoff of 600 eV, mostly the GW potentials, a correction for Pulay stress, and 16 k-points, moved a quarter of a step off Γ. The learned potential PET-MAD relaxed all 3 distinct arrangements of the added and missing atoms. It then searched for distortions from 40 shaken starts, and PBEsol relaxed its lowest 2 minima and went on from the lowest. Each functional relaxed the atoms and the lattice itself, and went on downhill wherever a vibration at Γ was unstable, alone or with a strain, whose stiffness was taken from the learned potential. So only distortions with this cell's period were tried. Force constants are by central differences: along all 57 directions in PBEsol, and along the soft and polar ones (13 in r²SCAN+rVV10 and 20 in the LDA) in the others, with PBEsol's between the rest. Optical permittivities and Born charges are by perturbation theory, which VASP doesn't have for meta-GGAs. So each permittivity that is labelled r²SCAN+rVV10 has that functional's structure and forces, but PBEsol's optical part and Born charges on that structure. For fields of 1 MV/cm, the atoms are relaxed at fixed strain under the field's forces on their zero-field Born charges, with the symmetry that the field leaves. Gaps are on a finer mesh through Γ. A hybrid's is for the r²SCAN+rVV10 structure, as PBEsol's gap there plus the hybrid's change from it on a coarse mesh. The dielectric-dependent hybrid is PBE0 with its share of exact exchange set to 1 over PBEsol's mean optical permittivity there.", "definitions": "Permittivities are relative and at fixed strain, for one domain with classical ions at 0 K, and have no part from moving walls, hopping defects or carriers. a, b and c are the conventional axes of the ideal perovskite structure, as this cell deforms them. Where it shears them, values along a, b and c are along the three perpendicular directions that lie nearest to them. A mean is a third of the trace. A numerical range is for every force constant being 0.1 eV/Å² stiffer or softer, and a permittivity is given as over a value where a direction that carries a dipole is too flat to resolve. The permittivity between two fields is the change in electric displacement over the change in field, each applied to the relaxed cell. An axis's soft mode is the lowest transverse vibration that gives at least a tenth of the ions' permittivity along it, or else the one that gives most. Where several give about a tenth, a slight change in the forces can change which that is. A negative frequency is an imaginary one. A polar distortion is one that allows a polarisation which the ions on their ideal sites wouldn't, and may be only a dopant's off-centring. Shifts are from the nearest ideal sites, less the anions' mean shift. Their polarisation has no part from the electrons, and includes that of the atoms that move around a dopant or vacancy, which isn't ferroelectricity. Space groups hold within 0.012 Å, and coordinations are Hoppe's effective ones. A cell's framework is the bonds of the cations on Ti's sites, up to 1.3 times each one's mean length. The cell counts as its phase while it keeps most of the ideal framework's bonds, gains few others, and keeps roughly its shape, so it may be tilted, distorted, or rebuilt around a dopant.", "known_errors": ["Against measurements, where the first method is judged by marks that were set beforehand. In these checks alone, a cell with any polar distortion counts as having a 1/ε of 0, since none of the measured crystals is ferroelectric.", "1/ε of titanates and KTaO₃ at room temperature, in r²SCAN+rVV10, PBEsol and the LDA: 5 values are off by a mean 46%, 61% and 32%, or with signs −43%, −61% and −12% (mark 20%). That misses. Scored again afterwards, with each polar cell's own permittivity: 5 values are off by a mean 36%, 42% and 32%, or with signs −33%, −41% and −12%.", "1/ε of rutile, titanates and BaZrO₃ under 50 K, in r²SCAN+rVV10, PBEsol and the LDA: 6 values are off by a mean 32%, 49% and 31%, or with signs −27%, −49% and −2.7% (mark 20%). That misses.", "1/ε between undoped oxides or their axes, in r²SCAN+rVV10, PBEsol and the LDA: 20 changes are off by 23%, 24% and 26% of their mean size (mark 50%); the sign is right in 20, 20 and 20 of 20 (mark 80%). That passes. Scored again afterwards, with each polar cell's own permittivity: 20 changes are off by 24%, 26% and 26% of their mean size; the sign is right in 20, 19 and 20 of 20.", "1/ε with doping or alloying, in rutile, perovskites and MgO, where Al in rutile has only a sign, in r²SCAN+rVV10, PBEsol and the LDA: 7 changes are off by 132%, 122% and 136% of their mean size (mark 50%); the sign is right in 8, 5 and 7 of 10 (mark 80%). That misses. Scored again afterwards, with each polar cell's own permittivity: 7 changes are off by 62%, 72% and 63% of their mean size; the sign is right in 8, 6 and 7 of 10.", "Whether a crystal, alloy or strained film is ferroelectric when cold, in r²SCAN+rVV10, PBEsol and the LDA: it's right in 17, 15 and 17 of 19 (mark 80%). That passes.", "SrTiO₃'s permittivity between ±1 MV/cm at room temperature, from a fit that is probably extrapolated, and which of two directions in rutile a field lowers more, in r²SCAN+rVV10, PBEsol and the LDA: 1 value is off by 39%, 54% and 17%, or with signs 39%, 54% and 17% (mark 30%); the sign is right in 1, 1 and 1 of 1 (mark 100%). That misses.", "Undoped oxides' soft modes at room temperature, in r²SCAN+rVV10, PBEsol and the LDA: 11 values are off by a mean 17%, 27% and 15%, or with signs −14%, −27% and −9% (mark 15%). That misses.", "Undoped oxides' lattice constants at room temperature, in r²SCAN+rVV10, PBEsol and the LDA: 12 values are off by a mean 0.2%, 0.3% and 1.2%, or with signs −0.2%, −0.3% and −1.2% (mark 0.5%). That passes.", "Undoped oxides' optical permittivity, which for the first method is PBEsol's on its structure, in r²SCAN+rVV10, PBEsol and the LDA: 7 values are off by a mean 15%, 16% and 15%, or with signs 15%, 16% and 15% (mark 10%). That misses.", "Undoped oxides' gaps, mostly optical ones, in HSE06, the dielectric-dependent hybrid, r²SCAN+rVV10, PBEsol and the LDA: 18 values are off by a mean 8%, 6%, 29%, 42% and 40%, or with signs −2.6%, 3.0%, −29%, −42% and −40% (mark 10%); 11 changes are off by 38%, 20%, 38%, 48% and 43% of their mean size (mark 50%); the sign is right in 10, 11, 10, 9 and 10 of 11 (mark 80%). That passes.", "Undoped SrTiO₃ is slightly ferroelectric here in r²SCAN+rVV10 and PBEsol, but not in the LDA, so a change that undoes this can raise its permittivity. The real crystal isn't polar even when cold, because of its ions' quantum motion, which is left out here.", "A ferroelectric cell's permittivity is that of one frozen domain. So a dopant or strain that makes it more polar can lower it here, and yet raise it at room temperature, by bringing the Curie point nearer. No such permittivity has a check against measurements.", "A finer k-mesh moved a soft mode's force constant by up to 0.1 eV/Å² in rutile, anatase and SrTiO₃, which is about 3% of a permittivity of 100, and 30% of one of 1,000. Equivalent axes can differ by as much. Four cases were repeated whole on finer meshes, which moved their gaps by under 1%.", "In the first 63 repeats in Quantum ESPRESSO, with other potentials, PBEsol's 1/ε differed by a median 3%. Soft crystals differed more: KTaO₃'s permittivity was about 330 here and 2,500 there, and BaO's 109 and 75.", "A doped cell is one arrangement, and not an average over them. So the arrangement, and the cell's shape, can decide the sign of a change, and of a trend with the share.", "The learned potential slightly favours polar forms. Of the first 135 cells that were searched again from another seed, two ended lower, by 1 and 4 meV per formula unit. "], "doubts": ["Some of these results are doubtful; see the notes after them."], "static_permittivity_along_a_b_c": {"r²SCAN+rVV10": [76.3, 82.9, 266], "PBEsol": [59.2, 78.3, 477], "LDA": [218, 344, 226]}, "mean_static_permittivity": {"r²SCAN+rVV10": 142, "PBEsol": 205, "LDA": 263}, "principal_static_permittivities": {"r²SCAN+rVV10": [69.6, 89.2, 266], "PBEsol": [58.4, 79.1, 477], "LDA": [208, 223, 357]}, "optical_permittivity_along_a_b_c": {"PBEsol on the r²SCAN+rVV10 structure": [5.1, 5.1, 5.12], "PBEsol": [5.07, 5.08, 5.11], "LDA": [5.21, 5.25, 5.18]}, "along c (the most polarisable axis in PBEsol)": {"static_permittivity's_numerical_range": {"r²SCAN+rVV10": [222, 363], "PBEsol": [339, "no upper bound"], "LDA": [196, 268]}, "permittivity_between_fields_of_±1_MV_per_cm": {"r²SCAN+rVV10": 136, "PBEsol": 143, "LDA": 116}, "polarisation_gained_in_each_field_uC_per_cm2": {"r²SCAN+rVV10": [15.73, 8.25], "PBEsol": [16.06, 9.16], "LDA": [10.32, 10.03]}, "energy_stored_in_each_field_J_per_cm3": {"r²SCAN+rVV10": [3.99, 3.12], "PBEsol": [3.62, 3.27], "LDA": [4.0, 3.79]}}, "soft_mode_along_a_b_c_per_cm": {"r²SCAN+rVV10": [35, 35, 48], "PBEsol": [68, 51, 34], "LDA": [62, 46, 62]}, "its_share_of_the_ions'_permittivity": {"r²SCAN+rVV10": [0.11, 0.2, 0.26], "PBEsol": [0.13, 0.22, 0.52], "LDA": [0.53, 0.53, 0.26]}, "the_cell's_lowest_and_highest_optical_vibration_per_cm": {"PBEsol": [34, 817]}, "gap_eV": {"r²SCAN+rVV10": 2.25, "PBEsol": 1.95, "LDA": 1.69, "HSE06": 3.31, "dielectric-dependent hybrid": 3.59}, "dielectric-dependent_hybrid's_share_of_exact_exchange": 0.196, "space_group": {"r²SCAN+rVV10": "P1, with a polar distortion", "PBEsol": "P1, with a polar distortion", "LDA": "P1, with a polar distortion"}, "a_b_c_A": {"r²SCAN+rVV10": [3.976, 3.964, 3.951], "PBEsol": [3.972, 3.964, 3.944], "LDA": [3.92, 3.929, 3.91]}, "angles_deg": {"r²SCAN+rVV10": [90.0, 90.1, 89.8], "PBEsol": [90.0, 90.0, 89.9], "LDA": [90.1, 90.1, 89.8]}, "volume_per_formula_unit_A3": {"r²SCAN+rVV10": 62.26, "PBEsol": 62.1, "LDA": 60.23}, "mean_polar_shift_of_Ti_along_a_b_c_A": {"r²SCAN+rVV10": [-0.081, 0.071, -0.023], "PBEsol": [-0.089, 0.077, -0.025], "LDA": [-0.038, 0.023, -0.001]}, "polarisation_of_the_ions'_shifts_by_formal_charges_uC_per_cm2": {"r²SCAN+rVV10": 10.1, "PBEsol": 11.1, "LDA": 4.0}, "mean_angle_at_the_anions_that_join_octahedra_deg": {"r²SCAN+rVV10": 166.2, "PBEsol": 164.3, "LDA": 164.0}, "what_explains_them_in_r²SCAN+rVV10": {"by_element": {"Sr": {"mean_bond_A": 2.736, "shortest_bond_A": 2.547, "coordination": 10.4, "largest_shift_A": 0.12, "mean_PBEsol_born_charge_along_a_b_c_e": [2.58, 2.55, 2.55]}, "Nb": {"mean_bond_A": 1.976, "shortest_bond_A": 1.928, "coordination": 5.8, "largest_shift_A": 0.1, "mean_PBEsol_born_charge_along_a_b_c_e": [6.76, 6.75, 6.78]}, "Ti": {"mean_bond_A": 1.952, "shortest_bond_A": 1.892, "coordination": 5.8, "largest_shift_A": 0.11, "mean_PBEsol_born_charge_along_a_b_c_e": [6.7, 6.76, 6.9]}, "Mg": {"mean_bond_A": 2.044, "shortest_bond_A": 2.03, "coordination": 6.0, "largest_shift_A": 0.02, "mean_PBEsol_born_charge_along_a_b_c_e": [2.68, 2.68, 2.73]}, "O": {"largest_shift_A": 0.28, "mean_PBEsol_born_charge_along_a_b_c_e": [-2.77, -2.76, -2.78]}}, "framework's_bonds": {"ideal": 24, "lost": 0, "new": 0}, "valence_edge": {"over_the_mean_potential_at_the_oxygen_cores_eV": 122.22, "elements'_shares": {"O": 0.97}}, "conduction_edge": {"over_the_mean_potential_at_the_oxygen_cores_eV": 124.48, "elements'_shares": {"Ti": 0.53, "Nb": 0.36, "O": 0.09}}}, "changes": {"from": "perovskite SrTiO₃, stress-free", "1000 over the mean static permittivity": {"r²SCAN+rVV10": 5.6, "PBEsol": 1.8, "LDA": 2.3, "methods_agree_on_the_sign": "yes"}, "the permittivity between fields of ±1 MV/cm along the most polarisable axis": {"r²SCAN+rVV10": -103.0, "PBEsol": -124.0, "LDA": -79.0, "methods_agree_on_the_sign": "yes"}, "the gap, in eV": {"r²SCAN+rVV10": -0.13, "PBEsol": -0.17, "LDA": -0.29, "HSE06": -0.18, "dielectric-dependent hybrid": 0.17, "methods_agree_on_the_sign": "no"}}, "r²SCAN+rVV10_structure": {"cell_A": [[3.982, 3.97, -0.002], [3.969, -3.957, -0.005], [0.008, -0.003, -7.902]], "fractional_positions": {"Sr": "0.0008 0.0012 0.5130; 0.0009 0.9916 0.9901; 0.5018 0.4971 0.5128; 0.4964 0.4870 0.9900", "Nb": "0.9990 0.5005 0.7523; 0.5013 0.9868 0.2500", "Ti": "0.9988 0.4850 0.2520", "Mg": "0.5001 0.0001 0.7497", "O": "0.0468 0.4952 0.4932; 0.9526 0.5122 0.0053; 0.2407 0.2525 0.7752; 0.4524 0.0141 0.4907; 0.2287 0.2407 0.2210; 0.5479 0.0073 0.0082; 0.2476 0.7427 0.7690; 0.2661 0.7341 0.2268; 0.7536 0.2581 0.7289; 0.7575 0.7482 0.7229; 0.7367 0.2759 0.2715; 0.7704 0.7697 0.2775"}}, "notes_on_the_results": {"doubts": ["In r²SCAN+rVV10 and PBEsol a vibration that carries a dipole is so soft that the static permittivity along c (the most polarisable axis in PBEsol) is uncertain by more than 20%.", "The functionals differ more than twofold on the polarisation of its ions' shifts, so their static permittivities are for different states.", "In r²SCAN+rVV10 and PBEsol a field of 1 MV/cm seems to switch the cell to another polarisation or form, which may even lie slightly lower, so the permittivity between the fields includes that jump, and may not be reversible.", "In r²SCAN+rVV10, PBEsol and the LDA the cell is polar, so its permittivity may be a frozen ferroelectric's, and far from that at room temperature."]}, "run_times": ["a search with the learned potential PET-MAD (20 atoms): 150 s on 16 vCPUs (AMD EPYC).", "PBEsol relaxation in VASP, 3 runs (20 atoms): 200 to 392 s each on 16 vCPUs (AMD EPYC, Intel Xeon).", "PBEsol forces on displaced atoms in VASP, 7 runs (20 atoms): 653 to 1,172 s each on 16 vCPUs (AMD EPYC).", "r²SCAN+rVV10 relaxation in VASP, 2 runs (20 atoms): 379 to 1,218 s each on 16 vCPUs (AMD EPYC).", "PBEsol permittivity and Born charges by perturbation theory in VASP, 2 runs (20 atoms): 491 to 665 s each on 16 vCPUs (AMD EPYC, Intel Xeon).", "r²SCAN+rVV10 forces on displaced atoms in VASP, 5 runs (20 atoms): 665 to 817 s each on 16 vCPUs (AMD EPYC, Intel Xeon).", "r²SCAN+rVV10 relaxation under constant forces in VASP, 5 runs (20 atoms): 972 to 1,323 s each on 16 vCPUs (AMD EPYC, Intel Xeon).", "r²SCAN+rVV10 levels on a fine mesh in VASP (20 atoms): 318 s on 16 vCPUs (AMD EPYC).", "PBEsol relaxation under constant forces in VASP, 2 runs (20 atoms): 436 to 515 s each on 16 vCPUs (AMD EPYC).", "PBEsol levels on a fine mesh in VASP, 2 runs (20 atoms): 132 to 168 s each on 16 vCPUs (AMD EPYC).", "LDA relaxation in VASP (20 atoms): 537 s on 16 vCPUs (AMD EPYC).", "LDA forces on displaced atoms in VASP, 3 runs (20 atoms): 620 to 821 s each on 16 vCPUs (AMD EPYC).", "LDA permittivity and Born charges by perturbation theory in VASP (20 atoms): 702 s on 16 vCPUs (AMD EPYC).", "LDA relaxation under constant forces in VASP, 3 runs (20 atoms): 105 to 1,213 s each on 16 vCPUs (AMD EPYC, Intel Xeon).", "LDA levels on a fine mesh in VASP (20 atoms): 165 s on 16 vCPUs (AMD EPYC).", "HSE06 single point in VASP (20 atoms): 489 s on 32 vCPUs (AMD EPYC).", "dielectric-dependent hybrid single point in VASP (20 atoms): 396 s on 32 vCPUs (Intel Xeon)."]}